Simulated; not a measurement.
{"formula": "Zn2In2O5", "space_group": "R3m", "property": "surface energy and band edges", "of": {"face": "(1 1 -2 0)", "termination": "Zn2In2O5, with Zn2In2O5 at 1.72 Å beneath it as cut"}, "method": {"name": "r²SCAN on a slab, with HSE06 for the band edges that are marked so", "program": "dft", "known_error": "In our tests on ten faces, ionisation energies were on average 0.4 eV off in HSE06 and 0.8 in r²SCAN, and up to 1.1 and 1.7 too low (MgO), and seven faces' affinities 0.3 and 0.4 eV off on average, and up to 0.9 and 1.2; the surface energy is untested."}, "notes": ["The band edges are the crystal's own, and leave out the face's states in the gap.", "The cut breaks 8.9 In–O (1.98 to 2.23 Å) and 5.9 Zn–O (2.05 to 2.06 Å) bonds per nm², for the two new faces together.", "The slab is bare and stoichiometric. A learned potential (PET-OMat) chose its cut and starting positions, from which r²SCAN relaxed it, with its middle held. A reconstruction may have been missed.", "The remaining notes are on the crystal's structure and ground state.", "The gap of an oxide of Zn, Cd, In or tetravalent Sn in r²SCAN is often half the real one."], "structure": {"cell": {"a": 3.433, "c": 34.108}, "sites": [["Zn", "3a", 0, 0, 0], ["Zn", "3a", 0, 0, 0.1592], ["In", "3a", 0, 0, 0.4132], ["In", "3a", 0, 0, 0.5793], ["O", "3a", 0, 0, 0.0805], ["O", "3a", 0, 0, 0.2165], ["O", "3a", 0, 0, 0.3495], ["O", "3a", 0, 0, 0.4772], ["O", "3a", 0, 0, 0.9429]], "relaxed_in": "r²SCAN", "starting_structure": "a calculated one from the Alexandria database", "slab": {"atoms": 81, "thickness_A": 15.4, "surface_cell": {"a": 5.95, "b": 11.54, "gamma": 80.1}}}, "values": {"surface_energy_J_per_m2": 0.94, "ionisation_energy_eV": 6.05, "electron_affinity_eV": 4.74, "ionisation_energy_hse06_eV": 6.8, "electron_affinity_hse06_eV": 4.35, "gap_at_face_eV": 1.12, "filled_surface_states_above_valence_top_eV": 0.18, "tensile_surface_stress_averaged_over_directions_N_per_m": 1.2, "outer_atoms_move_out_from_slab_middle_A": {"Zn": -0.35, "O": {"least": -0.23, "greatest": 0.32}, "In": {"least": -0.42, "greatest": 0.12}}}, "ground_state": {"method": "r²SCAN", "program": "dft", "energy_above_hull_meV_per_atom": 94, "magnetic_order": "none"}, "run_times": {"this_property": ["The learned potential PET-OMat, first guess at the structure, which DFT may not use (9 atoms): 11 s on 4 vCPUs (AMD EPYC).", "The learned potential PET-OMat, screening and relaxations of candidate slabs, 5 runs (at most 128 atoms): from 41 s (1 face) to 8.2 min (13 faces) on 16 vCPUs (AMD EPYC), summing to 14 min.", "r²SCAN relaxation in a fixed cell, 5 runs (cell with vacuum): from 32 s (54 atoms, 6 k-points, 5 steps) to 3.6 min (81 atoms, 33 k-points, 3 steps) on 16 vCPUs (Intel Xeon), summing to 9.0 min.", "r²SCAN single point, 17 runs: from 14 s (18 atoms, 256 k-points, cell with vacuum) to 6.4 min (108 atoms, 40 k-points, cell with vacuum) on 16 vCPUs, summing to 32 min.", "r²SCAN single point, 9 runs: from 11 s (9 atoms, 108 k-points) to 97 s (9 atoms, 1,536 k-points) on 4 vCPUs (Intel Xeon), summing to 4.0 min.", "r²SCAN single point with band energies, 2 runs (81 atoms, cell with vacuum): 2.5 min (8 k-points, bands at 22 k-points) and 3.1 min (64 k-points, bands at 29 k-points) on 16 vCPUs.", "r²SCAN single point with band energies, 2 runs (9 atoms, bands at 1 k-point): 7 s (100 k-points) and 9 s (128 k-points) on 4 vCPUs (Intel Xeon).", "HSE06 single point with band energies (9 atoms, 128 k-points, bands at 1 k-point): 21 s on 16 vCPUs (Intel Xeon).", "HSE06 single point, 2 runs (54 atoms, cell with vacuum): 2.5 min (6 k-points) and 7.6 min (12 k-points) on 16 vCPUs (Intel Xeon).", "Together these used 19 vCPU-hours.", "These runs were for 6 cuts of its faces together."]}}